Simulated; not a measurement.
{"formula": "La3Sn2", "space_group": "P4/mbm", "property": "relaxed structure and formation energy", "method": {"name": "r²SCAN", "program": "dft", "known_error": "On alloys and other crystals with few anions or none in our tests, it missed measured formation enthalpies by 0.05 eV per atom and volumes by 1.5% on average. Its competing phases and elements may have used any of our builds. Put on one zero, their energies agreed within 0.13 meV per atom in nine of ten, but about one magnetic run in fifty ended in another state."}, "notes": ["A learned potential took the relaxation's first steps, and DFT finished it. No distortion of lower symmetry was looked for, except any that an order of spins or orbitals brings, so the crystal may be unstable against one.", "The values with spin–orbit coupling rest on a further run, with no atom moved and the spins started along c. All the others leave it out.", "The hull is built from a list of measured and predicted phases of these elements, in the same method. Most of those were relaxed by a learned potential and then loosely by DFT, which in a few left the potential's cell as it was.", "The states at the Fermi level are averaged over about 0.1 eV.", "A label such as La1 counts that element's sites, in the structure's order.", "The formation energy is relative to double hcp La and grey Sn.", "Our list of phases has no other structure of this formula, so none was compared.", "r²SCAN puts grey tin, the reference for Sn, about 0.1 eV per atom too far below white tin, the metal (against the real difference in Mehl et al., arXiv:2010.07168). So a metal's formation energy can be about 0.1 eV too high for each Sn atom, as our fit to measured intermetallics also finds, with a wide scatter. That changes its energy above the hull only where elemental Sn is a competing phase.", "r²SCAN can give a metal moments that are too large, or that the real one lacks, and can choose the wrong order."], "caution": "Some of these results are doubtful; see the notes after them.", "values": {"formation_energy_eV_per_atom": -0.836, "energy_above_hull_meV_per_atom": 42, "cohesive_energy_eV_per_atom": 4.5, "band_gap_eV": 0.0, "states_at_fermi_level_per_eV_per_atom": 0.45, "unenhanced_sommerfeld_coefficient_mJ_per_K2_per_mol_of_atoms": 1.06, "density_g_per_cm3": 6.44, "volume_Å3_per_atom": 33.74, "magnetic_order": "ferromagnetic", "kind_of_order_is_decided_in_this_method": true, "net_moment_μB_per_formula_unit": 0.88, "formation_energy_with_spin_orbit_eV_per_atom": -0.84, "band_gap_with_spin_orbit_eV": 0.0, "states_at_fermi_level_with_spin_orbit_per_eV_per_atom": 0.47, "dimensions_of_bonding": 3, "is_polar": false, "nearest_neighbours_Å": {"Sn–Sn": 3.0, "La–Sn": 3.37}, "neighbours": {"La1": "4 Sn at 3.37 Å and 8 La at 3.92 Å", "La2": "6 Sn (2 at 3.38 and 4 at 3.45 Å) and 4 La at 3.92 Å", "Sn": "1 Sn at 3.00 Å and 8 La (2 at 3.37, 2 at 3.38 and 4 at 3.45 Å)"}, "lowest_mixture_of_other_formulas": [{"formula": "La5Sn3", "space_group": "P6_3/mcm", "share_of_atoms": 0.533, "formation_energy_eV_per_atom": -0.832, "structure_is_from": "the Materials Project"}, {"formula": "La4Sn3", "space_group": "I-43d", "share_of_atoms": 0.467, "formation_energy_eV_per_atom": -0.931, "structure_is_by_analogy": true}], "energy_above_that_mixture_meV_per_atom": 42}, "structure": {"cell": {"a": 8.524, "c": 4.644}, "sites": [["La", "2a", 0, 0, 0], ["La", "4h", 0.1717, 0.6717, 0.5], ["Sn", "4g", 0.3755, 0.8755, 0]], "relaxed_in": "r²SCAN", "before_relaxation": {"source": "a calculated one from the Alexandria database", "space_group": "P4/mbm", "cell": {"a": 8.513, "c": 4.596}, "sites": [["La", "2a", 0, 0, 0], ["La", "4h", 0.1707, 0.6707, 0.5], ["Sn", "4g", 0.3727, 0.8727, 0]]}}, "notes_on_the_results": {"notes": ["The relaxed crystal is itself among the listed phases, one built by analogy with a form of La₃Si₂.", "In its magnetic order, a distortion strains the crystal by up to 0.4% and shifts atoms by up to 0.03 Å, which is averaged out in the structure that is given."]}, "run_times": {"relaxation_and_ground_state": ["The learned potential PET-MAD, first guess at the structure, which DFT may not use (10 atoms): 16 s on 4 vCPUs (Intel Xeon).", "r²SCAN single point, 7 runs (10 atoms): from 11 s (160 k-points, light settings) to 27 s (160 k-points, spin-polarised, light settings) on 4 vCPUs (AMD EPYC), summing to 2.4 min.", "r²SCAN single point, 5 runs (spin-polarised): from 17 s (10 atoms, 252 k-points) to 51 s (10 atoms, 160 k-points, light settings) on 16 vCPUs (AMD EPYC), summing to 2.5 min.", "r²SCAN relaxation, 5 runs (10 atoms): from 13 s (108 k-points, 4 steps) to 1.9 min (270 k-points, spin-polarised, 4 steps) on 16 vCPUs, summing to 4.3 min.", "r²SCAN relaxation, 3 runs (10 atoms, spin-polarised): from 6.0 min (108 k-points, 4 steps) to 9.1 min (270 k-points, 2 steps) on 16 vCPUs (AMD EPYC), summing to 23 min.", "r²SCAN single point with band energies, 2 runs (10 atoms, 270 k-points, bands at 145 k-points, spin-polarised): 73 to 83 s each on 16 vCPUs (AMD EPYC).", "r²SCAN single point with band energies, 2 runs (10 atoms, 270 k-points, bands at 145 k-points, spin-polarised): 3.7 to 9.1 min each on 16 vCPUs (AMD EPYC).", "r²SCAN single point with density of states (10 atoms, 72 k-points, 576-point k-mesh for the density of states, spin-polarised): 57 s on 16 vCPUs (AMD EPYC).", "r²SCAN+SOC single point with density of states (10 atoms, 72 k-points, 576-point k-mesh for the density of states): 2.7 min on 16 vCPUs (AMD EPYC).", "Together these used 13 vCPU-hours."]}}